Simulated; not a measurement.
{"formula": "Sc3P2", "space_group": "Pnma", "property": "orbital make-up of the electronic states", "method": {"name": "r²SCAN, with Löwdin's projections of the states", "program": "our DFT code", "known_error": "In our tests on 61 crystals, our DFT code and VASP agreed within 0.05 eV on a centre and 1 point on a share nine times in ten, but another choice of orbitals often changes a share by 10 to 60% of itself, and typically moves a centre by 0.1 eV, or by 0.3 for an early metal's d and 0.7 for a metal's p."}, "notes": ["Our DFT code projects the states on free atoms' orbitals, made orthogonal by Löwdin's method, and our own script averages over energy, so counts and shares are approximate.", "A shell's centre is the mean energy of the middle 80% of its filled states, over all its element's atoms, and its marks are the means around their 10% and 90% points. Its count includes its share of the bonds, so a formally empty shell has one too.", "Energies are from the Fermi level, and states are counted down to −17 eV. A shell may have gaps between its marks, so its centre is a mean and needn't be a level. Weight in a distant band can pull a mark far out, and the centre too.", "Densities of states are of both spins, and are converged to about 5%, except beside narrow peaks and in dips. Those at the Fermi level are averaged over about 0.1 eV, so beside a steep edge they take in its tail.", "The rest of the states lies in shells that aren't named, such as most elements' outer s, or in no orbital, as between the atoms. Most metals' empty p shells aren't projected on, so their neighbours' counts and shares take in part of that weight.", "The d shell of Sc is wide enough to take in part of the neighbours' states, so its weight in the filled states and at the Fermi level can be too high."], "caution": "The crystal's structure or ground state is in some doubt; see the notes after the results.", "values": {"filled_shells": {"Sc 3d": {"electrons_per_atom": 1.9, "centre_eV": -2.14, "lower_mark_eV": null, "upper_mark_eV": -0.2}, "P 3p": {"electrons_per_atom": 4.1, "centre_eV": -3.44, "lower_mark_eV": -4.9, "upper_mark_eV": -2.3}}, "states_at_the_fermi_level_per_eV_per_atom": 0.7, "mean_states_per_eV_per_atom_in_ranges_from_the_fermi_level": {"−1.5 to 0 eV": 0.4, "−0.3 to 0 eV": 0.67, "0 to 0.3 eV": 0.75, "0 to 1.5 eV": 0.71}, "shares_at_the_fermi_level_percent": {"Sc 3d": 85, "P 3p": 4, "the rest": 11}, "states_at_the_fermi_level_per_eV_per_atom_of_its_element": {"Sc 3d": 0.99, "P 3p": 0.076}}, "structure": {"cell": {"a": 10.166, "b": 3.724, "c": 10.05}, "sites": [["Sc", "4c", 0.0463, 0.25, 0.133], ["Sc", "4c", 0.2241, 0.25, 0.8006], ["Sc", "4c", 0.3743, 0.25, 0.0622], ["P", "4c", 0.3137, 0.25, 0.4979], ["P", "4c", 0.4886, 0.25, 0.8204]], "relaxed_in": "r²SCAN", "starting_structure": "a calculated one from the Materials Project"}, "ground_state": {"method": "r²SCAN", "program": "our DFT code", "energy_above_hull_meV_per_atom": 19, "magnetic_order": "ferromagnetic", "kind_of_order_is_decided_in_this_method": false}, "notes_on_the_results": {"notes": ["Part of Sc 3d lies far down, among the s bands, which pull its lower mark down to −6.7 eV, so that isn't given as a value.", "Within 1.5 eV of the Fermi level the density of states, per eV and atom and averaged over about 0.1 eV, is highest (0.98) at −0.35 eV. Unaveraged, it is under 0.002, as in a gap or a very light band, from about −1.43 to −1.23 eV.", "The remaining notes are on the crystal's structure and ground state.", "The crystal lies 19 meV per atom above another structure of this formula, one from the Materials Project in space group Pnma too but with its atoms arranged differently.", "The magnetic order is undecided, since the lowest states are too close to rank with confidence. DFT often gives a metal weak moments that the real one lacks, so this one's may not be real."]}, "run_times": {"this_property": ["Our DFT code, r²SCAN single point with density of states (20 atoms, 160 k-points, 882-point k-mesh for the density of states, spin-polarised): 2.2 min on 16 vCPUs (AMD EPYC)."]}}